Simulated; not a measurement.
{"formula": "CaNiSb", "space_group": "Pnma", "property": "plasma frequency and Fermi velocity", "method": {"name": "r²SCAN", "program": "The DFT code and BoltzTraP2 26.3.1", "known_error": "In our tests on 28 metals, its plasma frequencies missed the measured ones by 13% in the median and were mostly too high, most of all in the magnets Fe and FeSn, at 1.7 and 2.6 times the measured."}, "notes": ["BoltzTraP2 interpolated the bands from 2565 irreducible k-points. The sums over the Fermi surface are at 300 K, without spin–orbit coupling. The plasma frequency is Drude's, unscreened. All electrons are taken to have one mean free path λ, which isn't calculated. Correlations that make electrons heavier are left out."], "structure": {"cell": {"a": 7.335, "b": 4.458, "c": 7.558}, "sites": [["Ca", "4c", 0.0112, 0.25, 0.1987], ["Ni", "4c", 0.3247, 0.25, 0.9195], ["Sb", "4c", 0.1942, 0.25, 0.5936]], "relaxed_in": "r²SCAN", "starting_structure": "a calculated one from the Open Quantum Materials Database"}, "values": {"plasma_frequency_eV": 3.35, "rms_fermi_velocity_1e5_m_per_s": 4.06, "resistivity_times_mean_free_path_1e-16_ohm_m2": 18.6, "lowest_plasma_frequency_eV": 2.64, "highest_plasma_frequency_eV": 4.28, "resistivity_times_mean_free_path_along_best_axis_1e-16_ohm_m2": 11.0, "resistivity_times_mean_free_path_along_worst_axis_1e-16_ohm_m2": 29.6}, "ground_state": {"method": "r²SCAN", "program": "dft", "energy_above_hull_meV_per_atom": 15, "magnetic_order": "none"}, "notes_on_the_results": {"notes": ["The plasma frequency is 4.28 eV along b, 2.90 along c and 2.64 along a, with a root mean square of 3.35. On their own k-mesh, these sums have 0.54 states per eV and atom at the Fermi level.", "The resistivity times λ is 11.0 × 10⁻¹⁶ Ω m² along b, 27.1 along c and 29.6 along a, with a harmonic mean of 18.6."]}, "run_times": {"this_property": ["r²SCAN single point with band energies, 11 runs (12 atoms, 180 k-points): from 14 s (bands at 63 k-points) to 47 s (bands at 1,001 k-points) on 16 vCPUs (AMD EPYC), summing to 5.2 min.", "BoltzTraP2, band interpolation and Boltzmann transport, 5 runs (12 atoms): from 3 s (6 bands, 63 irreducible k-points) to 41 s (7 bands, 2,565 irreducible k-points) on 4 vCPUs (AMD EPYC), summing to 58 s.", "Together these used 87 vCPU-minutes."]}}